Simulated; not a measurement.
{"film": "amorphous Ga₂O₃", "defect": "one added H", "method": "Plane-wave PAW DFT in VASP 6.6.1, with the potentials In_d, Ga_d_GW, Zn, O and H, at 450 eV, in a periodic amorphous cell of about 72 metal atoms, made self-consistent at the one k-point (¼, ¼, ¼). Each run begins with a rough one in PBEsol, which in a charged cell gives a BRMIX warning, as it starts from neutral atoms. Every run is a single point at a structure that r²SCAN relaxed in our DFT code, in a cell that a learned potential had quenched. A defect's structure is a minimum from a search about one site. It needn't be the lowest there, nor its charge the stable one. The cell has one defect for about 100 O, and a uniform background cancels any charge. Its O are matched to the perfect film's by the least movement, which also names any vacant site, and a distance from the defect is from the nearest of that site and its H. The O K edge is the absorption of X-rays by one O's 1s electron, in the dipole approximation, as the mean of three polarisations. The cell is made self-consistent, without spin, with a whole 1s electron or half of one taken from that O and from the cell, in the meta-GGA r²SCAN or LAK. With that density held, the empty levels are found at four special k-points. A line's energy is its level, plus the cost in total energy of the whole hole in the same functional, plus one constant for each method, which puts crystalline ZnO's highest peak at 537.6 eV, the median of seven published spectra, which span 1.1 eV. Lines are Gaussians, 1 eV wide at half height, and there are no vibrations or excitations of a second electron. Everything is for 528 to 548 eV. The edge is where the cross-section first reaches 0.25 Mb, the mean energy is weighted by it, and a peak is a maximum that stands out by 3% of the highest. An initial-state shift is the depth of r²SCAN's 1s level with no hole, less the mean in the perfect cell. For that, the levels of the half of the atoms that lie furthest from the defect are aligned with the perfect cell's. The O is the hydroxyl's, or at a vacancy the one within 4 Å whose level the vacancy changes most, up or down. It's compared with the O at the same site of the perfect film. A film's spectrum would be the mean over all its O. The initial-state shifts aren't corrected for the charged defect's periodic images or background. In, Ga and Zn count as bonded to O within 2.65, 2.35 and 2.5 Å, and to H within 2.45, 2.2 and 2.25, and H to O within 1.3.", "film's_making": "The film is modelled by 8 cubic, periodic and stoichiometric cells of 180 atoms, with no surface and no hydrogen of their own. A learned potential cooled each from a melt, at 10 K/ps from 1,900 to 700 K, at no pressure. r²SCAN relaxed the cells to zero pressure, though a cube keeps a shear stress of about 1 GPa, and aged them: it put a vacancy (neutral, and +2) or a proton at each O, or a hydride beside each metal atom, relaxed, undid that and relaxed again, and kept any form that was over 0.04 eV lower with no O–O or metal–metal bond. A wider search can still find lower ones. A sputtered or ALD film isn't made so, and its structure may differ.", "known_errors": "At three sites in r²SCAN with a whole hole, a 3×3×3 mesh in place of the four k-points changed the cross-section by 1% on average, and moved the edge and peaks by at most 0.1 eV, though a faint peak can come or go. No larger cell was tried, and no second code has repeated a spectrum.", "lab_check": "Six measured peaks of crystalline β-Ga₂O₃, In₂O₃ and Mg(OH)₂ were compared with our nearest ones. On the scale that we had fixed beforehand, from the highest peaks of ZnO and MgO, r²SCAN's with a whole hole were 1.0 eV off on average, or 30% of the peaks' spacing, which misses our bar of 15%. That matched different peaks of MgO, so after seeing the spectra we set the scale here on ZnO alone. On it the miss is 0.5 eV (15%) with a whole hole in either functional, which is no fresh test. Half a hole does as well on the oxides, but gives no separate first peak in the hydroxide. The heights weren't checked, and we found no measured spectrum of a film like these or of a defect.", "series": "O K edges: added H atoms in amorphous Ga₂O₃", "cell": {"name": "cell 8, site 156", "atoms_with_no_defect": "Ga72 O108", "side_Å": 12.96, "film's_density_g/cm³": 5.26}, "charge": "+1", "hydrogen_is": "a hydroxyl", "atoms_within_4_Å_of_the_defect_or_described_below,_by_their_numbers_in_this_cell,_xyz_in_Å": "H 180: 0.00 0.00 0.00; O 164: -0.04 0.86 0.45; O 159: -0.44 -2.07 -0.09; Ga 2: 1.62 1.76 0.29; Ga 68: -1.26 0.86 1.94; Ga 39: 0.31 -2.10 1.66; O 150: -0.94 -0.87 2.45; Ga 14: -2.16 -1.91 -0.66; O 72: 2.92 0.65 -0.12; O 116: 0.14 0.26 -2.99; O 90: 1.26 2.49 -1.46; O 113: 2.04 -1.47 1.96; O 110: -2.61 1.71 0.94; O 91: -2.67 -0.66 -1.87; O 156: -3.06 -1.18 0.87; Ga 21: -1.66 0.65 -3.02; Ga 63: -2.22 2.77 -0.51; O 139: -1.69 2.32 -2.22; Ga 29: 1.71 1.54 -2.93; O 132: 2.32 1.20 2.68; Ga 53: 3.44 -0.31 -1.51; O 136: -0.55 1.88 3.28; Ga 66: 2.93 -2.54 0.74; O 154: 1.43 -3.61 0.70; O 165: -0.78 3.86 -0.18; O 117: 3.17 -2.13 -1.08; O 167: 1.85 3.32 1.24; Ga 45: 0.18 -3.94 -0.64", "about_this_form": ["A wider search in r²SCAN has since found a lower form at this site and charge.", "The film doesn't go back once this defect is undone, so its changes include a lasting rearrangement."], "O": "atom 164", "is": "a hydroxyl's O", "neighbours_(and_how_many_O_each_metal_has)": "Ga at 1.89 Å (4 O), Ga at 1.92 Å (4 O); H at 0.973 Å", "from_the_defect_Å": 0.97, "in_the_perfect_film": "Ga at 1.85 Å (4 O), Ga at 1.88 Å (4 O), Ga at 1.92 Å (5 O)", "moved_from_there_Å": 0.35, "initial-state_shift_in_r²SCAN_eV": 0.89, "of_which_the_change_from_the_perfect_film_eV": 0.92, "absorption_in_the_perfect_film": {"cross-section_in_Mb_at_every_0.5_eV_from_528_eV": {"r²SCAN, whole hole": "0.00 0.00 0.00 0.00 0.00 0.00 0.00 0.00 0.03 0.09 0.20 0.42 0.76 1.01 1.09 1.04 1.06 1.09 1.02 1.00 1.09 1.01 0.84 0.75 0.69 0.64 0.59 0.46 0.35 0.33 0.33 0.31 0.31 0.28 0.28 0.29 0.29 0.31 0.32 0.30 0.27", "r²SCAN, half a hole": "0.00 0.00 0.00 0.00 0.00 0.00 0.00 0.01 0.04 0.09 0.18 0.34 0.52 0.68 0.81 0.91 1.10 1.14 1.00 1.12 1.37 1.29 1.10 1.00 0.97 1.01 0.90 0.67 0.55 0.50 0.47 0.44 0.38 0.34 0.34 0.33 0.36 0.39 0.37 0.33 0.31", "LAK, whole hole": "0.00 0.00 0.00 0.00 0.00 0.00 0.00 0.01 0.03 0.09 0.21 0.44 0.75 0.98 1.09 1.05 1.08 1.10 0.97 0.96 1.03 0.92 0.80 0.72 0.63 0.58 0.55 0.46 0.36 0.34 0.33 0.31 0.30 0.28 0.27 0.28 0.28 0.31 0.32 0.30 0.27"}, "peaks_in_eV_(and_Mb)": {"r²SCAN, whole hole": "535.0 (1.09), 536.3 (1.10), 538.1 (1.09), 547.0 (0.32)", "r²SCAN, half a hole": "536.3 (1.16), 538.1 (1.38), 546.6 (0.39)", "LAK, whole hole": "535.1 (1.09), 536.3 (1.11), 538.0 (1.03), 546.9 (0.32)"}, "edge_eV": {"r²SCAN, whole hole": 533.15, "r²SCAN, half a hole": 533.22, "LAK, whole hole": 533.12}, "mean_energy_eV": {"r²SCAN, whole hole": 538.74, "r²SCAN, half a hole": 539.31, "LAK, whole hole": 538.71}}, "absorption_with_the_defect": {"cross-section_in_Mb_at_every_0.5_eV_from_528_eV": {"r²SCAN, whole hole": "0.00 0.00 0.00 0.00 0.00 0.00 0.00 0.00 0.00 0.00 0.01 0.04 0.11 0.21 0.39 0.78 1.37 1.70 1.49 1.28 1.04 0.85 0.95 1.14 1.18 1.05 0.86 0.67 0.56 0.49 0.39 0.33 0.30 0.29 0.28 0.27 0.26 0.25 0.27 0.30 0.33", "r²SCAN, half a hole": "0.00 0.00 0.00 0.00 0.00 0.00 0.00 0.00 0.00 0.00 0.01 0.02 0.05 0.10 0.19 0.36 0.62 0.84 0.96 1.25 1.29 1.03 1.04 1.24 1.42 1.50 1.42 1.21 1.05 0.85 0.63 0.52 0.45 0.41 0.38 0.34 0.31 0.32 0.34 0.37 0.39", "LAK, whole hole": "0.00 0.00 0.00 0.00 0.00 0.00 0.00 0.00 0.00 0.00 0.01 0.06 0.15 0.26 0.42 0.77 1.34 1.70 1.47 1.18 0.99 0.82 0.90 1.10 1.16 1.04 0.85 0.64 0.52 0.47 0.40 0.33 0.31 0.29 0.29 0.28 0.26 0.25 0.27 0.30 0.32"}, "peaks_in_eV_(and_Mb)": {"r²SCAN, whole hole": "536.5 (1.70), 539.8 (1.19)", "r²SCAN, half a hole": "537.8 (1.34), 540.5 (1.50)", "LAK, whole hole": "536.5 (1.70), 539.9 (1.16)"}, "edge_eV": {"r²SCAN, whole hole": 534.66, "r²SCAN, half a hole": 535.21, "LAK, whole hole": 534.47}, "mean_energy_eV": {"r²SCAN, whole hole": 539.47, "r²SCAN, half a hole": 540.45, "LAK, whole hole": 539.44}}, "change_from_the_perfect_film_eV": {"edge": {"r²SCAN, whole hole": 1.51, "r²SCAN, half a hole": 1.99, "LAK, whole hole": 1.35}, "mean energy": {"r²SCAN, whole hole": 0.73, "r²SCAN, half a hole": 1.14, "LAK, whole hole": 0.72}}, "run_times": ["r²SCAN ground state, with core levels and field gradients, in VASP, 2 runs (180 to 181 atoms): 736 to 820 s each on 16 vCPUs (AMD EPYC).", "r²SCAN single point with a core hole, and its absorption at that density, in VASP, 2 runs (180 to 181 atoms): 2,019 to 2,159 s each on 16 vCPUs (AMD EPYC).", "r²SCAN single point with half a core hole, and its absorption at that density, in VASP, 2 runs (180 to 181 atoms): 1,311 to 1,769 s each on 16 vCPUs (AMD EPYC).", "LAK single point with a core hole, and its absorption at that density, in VASP, 2 runs (180 to 181 atoms): 1,989 to 2,610 s each on 16 vCPUs (AMD EPYC).", "LAK ground state, with core levels and field gradients, in VASP, 2 runs (180 to 181 atoms): 636 to 647 s each on 16 vCPUs (AMD EPYC, Intel Xeon)."]}